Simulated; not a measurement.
{"formula": "Ag3NpSe4", "space_group": "C2/m", "property": "relaxed structure and formation energy", "method": {"name": "r²SCAN", "program": "dft", "known_error": "On compounds of Pa to Cm in our tests, with or without rVV10, it missed over 50 measured formation enthalpies by 0.07 to 0.08 eV per atom and 147 volumes by 2.2% on average."}, "notes": ["A learned potential took the relaxation's first steps, and DFT finished it. No distortion of lower symmetry was looked for, except any that an order of spins or orbitals brings, so the crystal may be unstable against one.", "The values with spin–orbit coupling rest on a further run, with no atom moved and the spins started along c. All the others leave it out. With Pa to Cm we haven't tested the coupling's effect on the formation energy against measurement, and it can differ much between functionals and between programs.", "The hull is built from a list of measured and predicted phases of these elements, in the same method. Most of those were relaxed by a learned potential and then loosely by DFT, which in a few left the potential's cell as it was.", "In our tests the cohesive energies of 22 transition metals missed by 0.4 eV per atom on average, and a compound carries its elements' errors in proportion.", "In our tests the cohesive energies of Th to Cm missed by up to 1 eV per atom.", "The states at the Fermi level are averaged over about 0.1 eV.", "A label such as Ag1 counts that element's sites, in the structure's order.", "The formation energy is relative to fcc Ag, α-Np and trigonal Se.", "Our list of phases has no other structure of this formula, so none was compared.", "A partly filled 5f shell has several states in r²SCAN, and a calculation can end in one that is up to 0.1 eV per atom above the lowest, with another gap and another ranking of the magnetic orders.", "The moments on neptunium are the spins alone, without the orbital moment, which opposes the spin and is usually as large or larger. The real moments on neptunium, and their order, may be quite different, or they may vanish.", "Neptunium has no stable isotope, so this crystal is radioactive.", "r²SCAN puts the filled 5f levels of neptunium too high and the empty ones too low, which can close a gap, and then makes its magnetic order unreliable.", "r²SCAN can give a metal moments that are too large, or that the real one lacks, and can choose the wrong order."], "caution": "Some of these results are doubtful; see the notes after them.", "structure": {"cell": {"a": 11.101, "b": 7.935, "c": 4.197, "beta": 94.63}, "sites": [["Ag", "2a", 0, 0, 0], ["Ag", "4f", 0.25, 0.25, 0.5], ["Np", "2b", 0, 0.5, 0], ["Se", "4h", 0, 0.2532, 0.5], ["Se", "4i", 0.2471, 0, 0.9233]], "relaxed_in": "r²SCAN", "before_relaxation": {"source": "a calculated one from the Alexandria database", "space_group": "C2/m", "cell": {"a": 11.174, "b": 7.901, "c": 4.213, "beta": 97.25}, "sites": [["Ag", "2a", 0, 0, 0], ["Ag", "4f", 0.25, 0.25, 0.5], ["Np", "2b", 0, 0.5, 0], ["Se", "4h", 0, 0.2561, 0.5], ["Se", "4i", 0.2486, 0, 0.9275]]}}, "values": {"formation_energy_eV_per_atom": -0.67, "energy_above_hull_meV_per_atom": 41, "cohesive_energy_eV_per_atom": 3.56, "band_gap_eV": 0.0, "states_at_fermi_level_per_eV_per_atom": 0.33, "unenhanced_sommerfeld_coefficient_mJ_per_K2_per_mol_of_atoms": 0.78, "density_g_per_cm3": 7.9, "volume_Å3_per_atom": 23.03, "magnetic_order": "ferromagnetic", "kind_of_order_is_decided_in_this_method": false, "net_moment_μB_per_formula_unit": 2.81, "formation_energy_with_spin_orbit_eV_per_atom": -0.661, "band_gap_with_spin_orbit_eV": 0.0, "states_at_fermi_level_with_spin_orbit_per_eV_per_atom": 0.34, "dimensions_of_bonding": 3, "is_polar": false, "nearest_neighbours_Å": {"Ag–Se": 2.66, "Np–Se": 2.8}, "neighbours": {"Ag1": "6 Se (2 at 2.79 and 4 at 2.90 Å) [AgSe₆ octahedron, angles 82 to 98°]", "Ag2": "6 Se (2 at 2.66, 2 at 2.78 and 2 at 3.13 Å) [AgSe₆ octahedron, uneven bonds, angles 87 to 93°]", "Np": "6 Se (2 at 2.80 and 4 at 2.87 Å) [NpSe₆ octahedron, angles 86 to 94°]", "Se1": "4 Ag (2 at 2.78 and 2 at 2.90 Å) and 2 Np at 2.87 Å", "Se2": "5 Ag (2 at 2.66, 1 at 2.79 and 2 at 3.13 Å) and 1 Np at 2.80 Å"}, "shortest_distances_of_other_pairs_Å": {"Ag–Ag": 3.89, "Ag–Np": 3.89}, "lowest_mixture_of_other_formulas": [{"formula": "Ag2Se", "space_group": "P2_12_12_1", "share_of_atoms": 0.562, "formation_energy_eV_per_atom": -0.132, "structure_is_from": "the Materials Project"}, {"formula": "NpSe3", "space_group": "P2_1/m", "share_of_atoms": 0.25, "formation_energy_eV_per_atom": -1.282, "structure_is_from": "the Materials Project"}, {"formula": "NpSe2", "space_group": "Pbcm", "share_of_atoms": 0.188, "formation_energy_eV_per_atom": -1.69, "structure_is_by_analogy": true}], "energy_above_that_mixture_meV_per_atom": 41}, "notes_on_the_results": {"notes": ["Through its 6 Se, Ag1 shares edges with 10 Ag and 2 Np, and corners with 6 Np. Through its 6 Se, Ag2 shares edges with 8 Ag and 4 Np, and corners with 6 Ag (Ag–Se–Ag 171 to 179°). Through its 6 Se, Np shares edges with 10 Ag and 2 Np, and corners with 6 Ag.", "The magnetic order is undecided, since the lowest states are too close to rank with confidence."]}, "run_times": {"relaxation_and_ground_state": ["The learned potential PET-OMat, first guess at the structure, which DFT may not use (8 atoms): 10 s on 4 vCPUs (AMD EPYC).", "r²SCAN single point, 3 runs (8 atoms, spin-polarised): from 56 s (48 k-points) to 3.0 min (175 k-points, light settings) on 4 vCPUs (Intel Xeon), summing to 5.8 min.", "r²SCAN single point, 11 runs (spin-polarised): from 38 s (16 atoms, 108 k-points, light settings) to 9.3 min (8 atoms, 540 k-points) on 16 vCPUs (Intel Xeon), summing to 52 min.", "r²SCAN single point, 4 runs (spin-polarised): from 7.0 min (8 atoms, 560 k-points) to 27 min (16 atoms, 280 k-points) on 32 vCPUs, summing to 67 min.", "r²SCAN relaxation, 2 runs (spin-polarised): 4.4 min (8 atoms, 243 k-points, 7 steps) and 5.5 min (16 atoms, 120 k-points, 6 steps) on 16 vCPUs (Intel Xeon).", "r²SCAN relaxation, 3 runs (spin-polarised): from 6.8 min (8 atoms, 540 k-points, 3 steps) to 19 min (16 atoms, 120 k-points, 4 steps) on 32 vCPUs (Intel Xeon), summing to 41 min.", "r²SCAN relaxation, with its SCF unconverged, 2 runs (spin-polarised): 4.0 min (8 atoms, 540 k-points) and 6.7 min (16 atoms, 120 k-points) on 16 vCPUs (Intel Xeon).", "r²SCAN single point, with its SCF unconverged, 2 runs (spin-polarised): 6.4 min (8 atoms, 560 k-points) and 25 min (16 atoms, 280 k-points) on 16 vCPUs (Intel Xeon).", "r²SCAN single point with band energies, with its SCF unconverged (8 atoms, 560 k-points, bands at 594 k-points, spin-polarised): 3.5 min on 16 vCPUs (AMD EPYC).", "r²SCAN single point with band energies (8 atoms, 560 k-points, bands at 594 k-points, spin-polarised): 8.7 min on 32 vCPUs (Intel Xeon).", "r²SCAN single point with density of states (8 atoms, 112 k-points, 896-point k-mesh for the density of states, spin-polarised): 6.4 min on 16 vCPUs (Intel Xeon).", "r²SCAN+SOC single point with density of states (8 atoms, 112 k-points, 896-point k-mesh for the density of states): 11 min on 16 vCPUs (Intel Xeon).", "Together these used 96 vCPU-hours."]}}